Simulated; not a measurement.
{"formula": "TiCoPdZn", "space_group": "P4mm", "property": "magnetic ground state among collinear orders", "method": {"name": "r²SCAN", "program": "dft", "known_error": "On metals of V to Ni other than oxides and halides in our tests, it told rightly whether a magnet has a net moment or is an antiferromagnet in 82 of 96, made strong magnets' net moments 14% too large on average, and gave moments to 13 of 22 that have no magnetic order. Its competing phases and elements may have used any of our builds. Put on one zero, their energies agreed within 0.13 meV per atom in nine of ten, but about one magnetic run in fifty ended in another state."}, "notes": ["The moments are spins alone, and a site's is that within a sphere whose radius is about 0.4 of its atom's shortest bond.", "The polarisation is averaged over about 0.1 eV.", "Moments that are too large can reverse the polarisation's sign, as they do in iron.", "r²SCAN puts the magnetic metals Cr, Fe and Co too low in energy beside many of their compounds, so one that has been made can seem unstable, most of all where that element is among its competing phases.", "In our tests r²SCAN made most magnetic metals' net moments too large, a few by over half. A weak moment can be several times too large, and even a large one may not be real."], "caution": "Some of these results are doubtful; see the notes after them.", "structure": {"cell": {"a": 3.047, "c": 5.897}, "sites": [["Ti", "1a", 0, 0, 0], ["Co", "1b", 0.5, 0.5, 0.2288], ["Pd", "1b", 0.5, 0.5, 0.7284], ["Zn", "1a", 0, 0, 0.4656]], "relaxed_in": "r²SCAN", "starting_structure": "a calculated one from the Alexandria database"}, "values": {"magnetic_order": "ferromagnetic", "kind_of_order_is_decided_in_this_method": true, "net_moment_μB_per_formula_unit": 1.0, "magnetisation_T": 0.21, "site_moments_μB": {"Ti": -0.19, "Co": 1.37, "Pd": 0.03}, "spin_polarisation_at_fermi_level_percent": 44, "list_of_orders": [{"order": "parallel spins", "energy_meV_per_magnetic_atom": 0}, {"order": "spins opposed in 1/4 of the Co–Co pairs at 3.05 Å, half at 4.31 Å and none at 5.90 Å", "energy_meV_per_magnetic_atom": 31}, {"order": "spins opposed in half of the Co–Co pairs at 3.05 Å, all at 4.31 Å and none at 5.90 Å", "energy_meV_per_magnetic_atom": 34}, {"order": "spins opposed in all of the Co–Co pairs at 3.05 Å, none at 4.31 Å and none at 5.90 Å", "energy_meV_per_magnetic_atom": 60}]}, "ground_state": {"method": "r²SCAN", "program": "dft", "energy_above_hull_meV_per_atom": 65}, "notes_on_the_results": {"notes": ["By their coarse meshes of k-points, the list's energies can be several meV off.", "This is the lowest state found from nine collinear starts. The list's distances and energies, per Co, are from rougher runs with fewer k-points, on the structure relaxed from parallel spins. With the two compared states relaxed and with the full k-points, the best other state of short period (spins opposed in half of the pairs at 3.05 Å, all at 4.31 Å and none at 5.90 Å) lies 35 meV per Co higher. An order that turns over less often, as with two layers up and two down, or unevenly, as with one spin in four, lies closer to parallel spins, at +31 meV per Co in the rougher runs, but isn't counted as the best other state. The list leaves out further states, from +63 up."]}}